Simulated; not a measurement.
{"formula": "Mg2Zn2In", "space_group": "Cmmm", "property": "electric field gradients and quadrupole couplings", "method": {"name": "r²SCAN", "program": "dft", "known_error": "In our tests on 74 crystals, 83 quadrupole couplings of various elements lay typically 10% from the measured ones, and within 25% four times in five, though small ones can be far off."}, "notes": ["The gradients are for atoms at rest. Vzz is the tensor's principal value of largest size. A coupling is the size of eQVzz/h, for the isotope's tabulated quadrupole moment Q (Stone, IAEA, INDC(NDS)-0833, 2021).", "Spin–orbit coupling is left out, which can move the gradients at and beside In. In our tests it moved some heavy elements' by next to nothing, and Bi's in Bi₂Se₃ by over half."], "caution": "Some of these results are doubtful; see the notes after them.", "structure": {"cell": {"a": 4.343, "b": 13.723, "c": 3.2}, "sites": [["Mg", "4i", 0, 0.1217, 0], ["Zn", "4j", 0, 0.2962, 0.5], ["In", "2c", 0.5, 0, 0.5]], "relaxed_in": "r²SCAN", "starting_structure": "a calculated one from the Alexandria database"}, "values": {"sites": {"Mg": {"Vzz_1e21_V_per_m2": 0.08, "asymmetry": 0.75, "isotope": "25Mg", "quadrupole_coupling_size_MHz": 0.37, "highest_NQR_line_MHz": 0.102}, "Zn": {"Vzz_1e21_V_per_m2": 5.12, "asymmetry": 0.53, "isotope": "67Zn", "quadrupole_coupling_size_MHz": 15.1, "highest_NQR_line_MHz": 4.31}, "In": {"Vzz_1e21_V_per_m2": 7.04, "asymmetry": 0.82, "Vzz_axis": "along c", "isotope": "115In", "quadrupole_coupling_size_MHz": 131, "highest_NQR_line_MHz": 20.7}}}, "ground_state": {"method": "r²SCAN", "program": "dft", "energy_above_hull_meV_per_atom": 56, "magnetic_order": "none"}, "notes_on_the_results": {"notes": ["By Löwdin's projections, In's p orbital along the axis of Vzz holds 0.85 electrons, and the two across it 1.19 each on average. These counts move charge from anions to cations, so they compare only between sites with like neighbours, and to about 0.03 electron. In our tests such counts followed large changes of a gradient, but not always those of about 10%.", "At Mg and Zn, a coarser mesh of k-points may change the gradient by up to a quarter, or by 0.04 × 10²¹ V/m² where it is small.", "Where the asymmetry is near 1, Vzz's sign and axis say little."]}, "run_times": {"this_property": ["r²SCAN single point with electric field gradients (5 atoms, 4,200 k-points): 11 s on 16 vCPUs (AMD EPYC).", "r²SCAN single point with electric field gradients (5 atoms, 1,950 k-points): 20 s on 4 vCPUs (AMD EPYC).", "r²SCAN single point (5 atoms, 972 k-points): 14 s on 4 vCPUs (AMD EPYC).", "Together these used 5.2 vCPU-minutes."]}}